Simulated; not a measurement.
{"material": "Pd(111) on TeO₂(100) (paratellurite structure)", "family": "metal films on ceramics with which they would react", "design": {"metal": "Pd(111)", "substrate": "TeO2(100)"}, "interface": "Pd(111) on TeO₂(100) (paratellurite structure)", "metal_structure": "fcc", "model": "A clean film on a clean face, at 0 K. It is strained to a common cell with at least six of its atoms to a layer, and never to a smaller one or a multiple of that, even where the two lattices match, so it usually meets the face at many different sites. The work of adhesion is the work to part them, or twice the metal's surface energy if that is less. The contact angle follows from it by the Young–Dupré equation.", "method": "r²SCAN+rVV10 with PAW at 450 eV, in the DFT code. The learned potential PET-MAD searched for the face's reconstruction and the film's placing, and DFT relaxed the lowest that it found, with the ceramic's lower half held and the film's outer layers rigid. There is no dipole correction. Each material's crystal and surface energy, and an insulator's band edges, were calculated once beforehand, and aren't among this design's timed runs.", "check_against_measurements": {"summary": "This method failed its check. On 45 pairs that would react, changes in the work of adhesion were 1.3 J/m² from those of liquid drops, mostly read at second hand, where 0.45 was allowed and predicting none gives 0.94. Under half of the large changes had the right sign. The drops' works were divided by 0.78, for temperature. A real drop lies on the products of its reaction, while this film lies on the unreacted crystal. The angle was not scored, and the height and any barrier are unchecked.", "properties": {}}, "work_of_adhesion_J_per_m2": 1.03, "work_to_part_J_per_m2": 1.03, "work_to_part_before_sides_relax_J_per_m2": 1.35, "work_to_part_by_PET_MAD_J_per_m2": 0.74, "given_back_as_sides_relax_J_per_m2": {"film": 0.08, "ceramic": 0.24}, "contact_angle_degrees": 117, "metal_surface_energy_J_per_m2": 1.89, "ceramic_surface_energy_mean_of_both_faces_J_per_m2": 0.66, "first_layer_above_highest_ceramic_atom_angstrom": 1.88, "first_layer_to_nearest_ceramic_atom": {"Pd–Te": {"least_angstrom": 2.47, "mean_angstrom": 3.09, "film_atoms": 16, "film_atoms_near_the_least": 7, "near_means_within_angstrom": 0.35}, "Pd–O": {"least_angstrom": 2.2, "mean_angstrom": 2.9, "film_atoms": 16, "film_atoms_near_the_least": 5, "near_means_within_angstrom": 0.35}}, "in_the_top_angstrom_of_a_cell_of_the_bare_face": "1 Te and 3 O", "area_angstrom2": 109.6, "film_principal_strains": [0.0398, 0.0045], "angle_as_laid_between_film_shortest_in_plane_bond_and_face_shortest_repeat_degrees": 30.9, "k_mesh": [5, 1, 1], "electron_barrier_with_HSE06_edges_eV": 2.31, "ceramic_HSE06_gap_on_its_mesh_eV": 4.25, "barrier_range_over_the_middle_atoms_eV": 0.45, "barrier_definition": "The bulk's HSE06 conduction edge, lined up on the electrostatic potential at the slab's middle atoms, less the slab's r²SCAN+rVV10 Fermi level. The range is the span of those atoms' line-ups. That span is between single sites of a thin, relaxed slab, and isn't the mean's error. In 173 test designs the innermost atoms alone moved the mean by at most about 0.25 eV.", "bulk_HSE06_and_r2SCAN_edges_seconds_on_16_CPUs": 32, "crystals": ["TeO₂ is indexed in P41212, with a = 4.788 Å, c = 7.630 Å, as DFT relaxed it. It started from the Crystallography Open Database's entry 1530871, which PET-MAD relaxed first."], "structure_relaxed_by_PET_MAD": {"cell_angstrom": [[4.788, 0.0, 0.0], [0.0, 22.89, 0.0], [0.0, 0.0, 28.765]], "elements": ["Te", "Te", "Te", "O", "O", "O", "O", "O", "O", "O", "O", "O", "O", "O", "O", "Te", "Te", "Te", "Te", "Te", "Te", "O", "O", "O", "O", "O", "O", "O", "O", "O", "O", "O", "O", "Te", "Te", "Te", "Te", "Te", "Te", "O", "O", "O", "O", "O", "O", "O", "O", "O", "O", "O", "O", "Te", "Te", "Te", "Te", "Te", "Te", "O", "O", "O", "O", "O", "O", "O", "O", "O", "O", "O", "O", "Te", "Te", "Te", "Pd", "Pd", "Pd", "Pd", "Pd", "Pd", "Pd", "Pd", "Pd", "Pd", "Pd", "Pd", "Pd", "Pd", "Pd", "Pd", "Pd", "Pd", "Pd", "Pd", "Pd", "Pd", "Pd", "Pd", "Pd", "Pd", "Pd", "Pd", "Pd", "Pd", "Pd", "Pd", "Pd", "Pd", "Pd", "Pd", "Pd", "Pd", "Pd", "Pd", "Pd", "Pd", "Pd", "Pd", "Pd", "Pd", "Pd", "Pd", "Pd", "Pd", "Pd", "Pd", "Pd", "Pd", "Pd", "Pd", "Pd", "Pd", "Pd", "Pd", "Pd", "Pd", "Pd", "Pd"], "positions_angstrom": [[2.268, 5.615, 5.5], [2.268, 13.245, 5.5], [2.268, 20.875, 5.5], [0.797, 4.493, 5.656], [0.797, 12.123, 5.656], [0.797, 19.753, 5.656], [4.025, 2.267, 6.436], [4.025, 9.897, 6.436], [4.025, 17.527, 6.436], [1.636, 7.189, 6.24], [1.636, 14.819, 6.24], [1.636, 22.449, 6.24], [3.284, 5.097, 7.035], [3.284, 12.727, 7.035], [3.284, 20.357, 7.035], [4.62, 3.647, 7.432], [4.62, 11.277, 7.432], [4.62, 18.907, 7.432], [0.097, 0.07, 7.74], [0.097, 7.7, 7.74], [0.097, 15.33, 7.74], [1.249, 1.454, 8.291], [1.249, 9.084, 8.291], [1.249, 16.714, 8.291], [3.131, 3.333, 8.88], [3.131, 10.963, 8.88], [3.131, 18.594, 8.88], [0.726, 6.246, 8.774], [0.726, 13.876, 8.774], [0.726, 21.506, 8.774], [3.635, 0.489, 9.389], [3.635, 8.119, 9.389], [3.635, 15.749, 9.389], [2.509, 1.908, 9.929], [2.509, 9.538, 9.929], [2.509, 17.168, 9.929], [2.201, 5.694, 10.228], [2.239, 13.357, 10.18], [2.268, 21.003, 10.098], [1.08, 4.252, 10.696], [1.18, 11.866, 10.692], [1.248, 19.511, 10.696], [4.083, 2.338, 11.266], [4.099, 10.007, 11.27], [4.057, 17.686, 11.301], [1.592, 7.052, 11.398], [1.59, 14.674, 11.373], [1.647, 22.358, 11.259], [3.492, 5.178, 11.89], [3.631, 12.954, 11.736], [3.732, 20.629, 11.609], [4.608, 3.746, 12.402], [4.642, 11.478, 12.318], [4.714, 19.168, 12.319], [0.015, 22.617, 12.649], [0.154, 7.453, 12.892], [0.284, 15.269, 12.894], [1.137, 1.318, 13.162], [1.255, 9.062, 13.113], [1.575, 16.726, 12.972], [3.125, 3.168, 13.757], [2.972, 11.123, 13.547], [2.993, 19.055, 13.554], [0.858, 6.316, 14.168], [0.951, 14.216, 14.267], [0.667, 21.271, 13.717], [3.524, 0.189, 14.357], [3.645, 8.265, 14.476], [3.998, 16.443, 14.462], [2.328, 1.677, 14.679], [2.369, 9.709, 14.662], [2.453, 17.571, 14.582], [3.734, 1.94, 16.777], [1.196, 0.397, 16.64], [3.611, 4.711, 16.536], [1.264, 3.316, 16.534], [3.567, 7.521, 16.561], [1.167, 6.126, 16.36], [3.696, 10.492, 16.703], [1.14, 8.936, 16.711], [3.665, 13.224, 16.555], [1.285, 11.814, 16.545], [3.68, 15.996, 16.63], [1.272, 14.598, 16.413], [3.579, 19.064, 16.562], [1.128, 17.6, 16.69], [3.584, 21.93, 16.478], [1.172, 20.494, 16.503], [0.541, 1.893, 18.875], [2.889, 0.425, 18.847], [0.498, 4.754, 18.744], [2.886, 3.355, 18.859], [0.47, 7.541, 18.825], [2.858, 6.174, 18.74], [0.51, 10.467, 18.868], [2.891, 9.004, 18.854], [0.495, 13.318, 18.782], [2.882, 11.906, 18.848], [0.503, 16.137, 18.83], [2.86, 14.735, 18.778], [0.483, 19.068, 18.818], [2.902, 17.604, 18.82], [0.47, 21.892, 18.806], [2.869, 20.501, 18.759], [2.134, 1.877, 21.018], [-0.26, 0.447, 21.018], [2.134, 4.739, 21.018], [-0.26, 3.308, 21.018], [2.134, 7.6, 21.018], [-0.26, 6.169, 21.018], [2.134, 10.461, 21.018], [-0.26, 9.031, 21.018], [2.134, 13.322, 21.018], [-0.26, 11.892, 21.018], [2.134, 16.184, 21.018], [-0.26, 14.753, 21.018], [2.134, 19.045, 21.018], [-0.26, 17.614, 21.018], [2.134, 21.906, 21.018], [-0.26, 20.476, 21.018], [3.73, 1.877, 23.265], [1.336, 0.447, 23.265], [3.73, 4.739, 23.265], [1.336, 3.308, 23.265], [3.73, 7.6, 23.265], [1.336, 6.169, 23.265], [3.73, 10.461, 23.265], [1.336, 9.031, 23.265], [3.73, 13.322, 23.265], [1.336, 11.892, 23.265], [3.73, 16.184, 23.265], [1.336, 14.753, 23.265], [3.73, 19.045, 23.265], [1.336, 17.614, 23.265], [3.73, 21.906, 23.265], [1.336, 20.476, 23.265]]}, "structure_relaxed_by_DFT": {"cell_angstrom": [[4.788, 0.0, 0.0], [0.0, 22.89, 0.0], [0.0, 0.0, 28.765]], "elements": ["Te", "Te", "Te", "O", "O", "O", "O", "O", "O", "O", "O", "O", "O", "O", "O", "Te", "Te", "Te", "Te", "Te", "Te", "O", "O", "O", "O", "O", "O", "O", "O", "O", "O", "O", "O", "Te", "Te", "Te", "Te", "Te", "Te", "O", "O", "O", "O", "O", "O", "O", "O", "O", "O", "O", "O", "Te", "Te", "Te", "Te", "Te", "Te", "O", "O", "O", "O", "O", "O", "O", "O", "O", "O", "O", "O", "Te", "Te", "Te", "Pd", "Pd", "Pd", "Pd", "Pd", "Pd", "Pd", "Pd", "Pd", "Pd", "Pd", "Pd", "Pd", "Pd", "Pd", "Pd", "Pd", "Pd", "Pd", "Pd", "Pd", "Pd", "Pd", "Pd", "Pd", "Pd", "Pd", "Pd", "Pd", "Pd", "Pd", "Pd", "Pd", "Pd", "Pd", "Pd", "Pd", "Pd", "Pd", "Pd", "Pd", "Pd", "Pd", "Pd", "Pd", "Pd", "Pd", "Pd", "Pd", "Pd", "Pd", "Pd", "Pd", "Pd", "Pd", "Pd", "Pd", "Pd", "Pd", "Pd", "Pd", "Pd", "Pd", "Pd"], "positions_angstrom": [[2.268, 5.615, 5.5], [2.268, 13.245, 5.5], [2.268, 20.875, 5.5], [0.797, 4.493, 5.656], [0.797, 12.123, 5.656], [0.797, 19.753, 5.656], [4.025, 2.267, 6.436], [4.025, 9.897, 6.436], [4.025, 17.527, 6.436], [1.636, 7.189, 6.24], [1.636, 14.819, 6.24], [1.636, 22.449, 6.24], [3.284, 5.097, 7.035], [3.284, 12.727, 7.035], [3.284, 20.357, 7.035], [4.62, 3.647, 7.432], [4.62, 11.277, 7.432], [4.62, 18.907, 7.432], [0.097, 0.07, 7.74], [0.097, 7.7, 7.74], [0.097, 15.33, 7.74], [1.249, 1.454, 8.291], [1.249, 9.084, 8.291], [1.249, 16.714, 8.291], [3.131, 3.333, 8.88], [3.131, 10.963, 8.88], [3.131, 18.594, 8.88], [0.726, 6.246, 8.774], [0.726, 13.876, 8.774], [0.726, 21.506, 8.774], [3.635, 0.489, 9.389], [3.635, 8.119, 9.389], [3.635, 15.749, 9.389], [2.509, 1.908, 9.929], [2.509, 9.538, 9.929], [2.509, 17.168, 9.929], [2.21, 5.701, 10.204], [2.265, 13.368, 10.143], [2.293, 21.008, 10.05], [1.096, 4.27, 10.697], [1.214, 11.888, 10.688], [1.289, 19.517, 10.67], [4.089, 2.358, 11.237], [4.125, 10.025, 11.22], [4.116, 17.686, 11.237], [1.613, 7.062, 11.373], [1.648, 14.693, 11.343], [1.694, 22.339, 11.241], [3.506, 5.193, 11.865], [3.67, 12.972, 11.683], [3.788, 20.636, 11.527], [4.609, 3.758, 12.371], [4.658, 11.489, 12.269], [4.741, 19.171, 12.247], [0.029, 22.62, 12.579], [0.123, 7.48, 12.801], [0.294, 15.288, 12.811], [1.131, 1.327, 13.114], [1.225, 9.078, 13.083], [1.565, 16.753, 12.962], [3.088, 3.162, 13.677], [2.949, 11.113, 13.436], [2.968, 19.038, 13.384], [0.788, 6.326, 14.066], [0.933, 14.225, 14.169], [0.656, 21.318, 13.694], [3.501, 0.221, 14.216], [3.604, 8.296, 14.348], [3.967, 16.436, 14.339], [2.316, 1.685, 14.597], [2.346, 9.745, 14.577], [2.487, 17.625, 14.504], [3.688, 1.892, 16.685], [1.2, 0.382, 16.523], [3.601, 4.679, 16.458], [1.238, 3.268, 16.427], [3.572, 7.471, 16.44], [1.157, 6.09, 16.251], [3.664, 10.416, 16.619], [1.162, 8.88, 16.596], [3.648, 13.17, 16.493], [1.262, 11.734, 16.426], [3.65, 15.94, 16.529], [1.247, 14.531, 16.324], [3.553, 19.006, 16.473], [1.126, 17.528, 16.562], [3.592, 21.876, 16.373], [1.152, 20.465, 16.406], [0.525, 1.871, 18.764], [2.878, 0.388, 18.745], [0.475, 4.726, 18.637], [2.861, 3.337, 18.756], [0.452, 7.512, 18.71], [2.832, 6.15, 18.632], [0.501, 10.438, 18.76], [2.882, 8.966, 18.756], [0.486, 13.28, 18.67], [2.86, 11.877, 18.747], [0.492, 16.112, 18.721], [2.848, 14.707, 18.684], [0.477, 19.036, 18.7], [2.893, 17.57, 18.715], [0.456, 21.865, 18.684], [2.856, 20.476, 18.663], [2.127, 1.868, 20.899], [-0.266, 0.437, 20.899], [2.127, 4.729, 20.899], [-0.266, 3.298, 20.899], [2.127, 7.59, 20.899], [-0.266, 6.16, 20.899], [2.127, 10.452, 20.899], [-0.266, 9.021, 20.899], [2.127, 13.313, 20.899], [-0.266, 11.882, 20.899], [2.127, 16.174, 20.899], [-0.266, 14.743, 20.899], [2.127, 19.035, 20.899], [-0.266, 17.605, 20.899], [2.127, 21.897, 20.899], [-0.266, 20.466, 20.899], [3.723, 1.868, 23.146], [1.329, 0.437, 23.146], [3.723, 4.729, 23.146], [1.329, 3.298, 23.146], [3.723, 7.59, 23.146], [1.329, 6.16, 23.146], [3.723, 10.452, 23.146], [1.329, 9.021, 23.146], [3.723, 13.313, 23.146], [1.329, 11.882, 23.146], [3.723, 16.174, 23.146], [1.329, 14.743, 23.146], [3.723, 19.035, 23.146], [1.329, 17.605, 23.146], [3.723, 21.896, 23.146], [1.329, 20.466, 23.146]]}, "notes_on_the_results": {"warnings": ["By PET-MAD's energies of known phases, these two would react, by 0.05 eV an atom. This is their contact before any new phase has grown."]}, "run_times": ["search of a film's placings with PET-MAD (136 atoms): 184 s on 16 vCPUs (AMD EPYC).", "r²SCAN+rVV10 relaxation of a slab, 5 runs (64 to 136 atoms): 42 to 519 s each on 16 vCPUs (AMD EPYC, Intel Xeon).", "r²SCAN+rVV10 levels of a slab (136 atoms): 75 s on 16 vCPUs (AMD EPYC)."]}